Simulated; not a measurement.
{"formula": "TaVB3", "space_group": "Cmcm", "property": "surface energy and work function", "of": {"face": "(0 1 0)", "termination": "V, with B at 0.61 Å beneath it as cut"}, "method": {"name": "r²SCAN on a slab", "program": "dft", "known_error": "In our r²SCAN tests, work functions were 0.2 eV too low on average and up to 0.7 (37 faces of 16 crystals), and five elements' mean surface energies within 21% of measurement; compounds' are untested."}, "notes": ["The surface stress is rough: in our test on one face of a metal, it went from 0.8 to 1.9 N/m with the mesh and the thickness.", "The cut breaks 41.1 V–V (2.77 Å) and 20.6 V–B (2.28 Å) bonds per nm², for the two new faces together.", "The slab is bare and stoichiometric. A learned potential (PET-OMat) chose its cut and starting positions, from which r²SCAN relaxed it. A reconstruction may have been missed, and no other thickness was tried.", "The values leave out spin–orbit coupling."], "values": {"surface_energy_J_per_m2": 3.41, "work_function_eV": 3.79, "tensile_surface_stress_averaged_over_directions_N_per_m": 2.1, "outer_atoms_move_out_from_slab_middle_A": {"V": -0.07}}, "structure": {"cell": {"a": 3.191, "b": 18.712, "c": 3.049}, "sites": [["Ta", "4c", 0, 0.0726, 0.25], ["V", "4c", 0, 0.7948, 0.25], ["B", "4c", 0, 0.3779, 0.25], ["B", "4c", 0, 0.4759, 0.25], ["B", "4c", 0, 0.6729, 0.25]], "relaxed_in": "r²SCAN", "starting_structure": "a calculated one from the Alexandria database", "slab": {"atoms": 20, "thickness_A": 18.7, "surface_cell": {"a": 3.05, "b": 3.19, "gamma": 90.0}}}, "ground_state": {"method": "r²SCAN", "program": "dft", "energy_above_hull_meV_per_atom": 19, "magnetic_order": "none"}, "run_times": {"this_property": ["The learned potential PET-OMat, first guess at the structure, which DFT may not use (10 atoms): 15 s on 4 vCPUs (AMD EPYC).", "The learned potential PET-OMat, screening and relaxations of candidate slabs, 3 runs (at most 112 atoms): from 28 s (1 face) to 4.5 min (14 faces) on 16 vCPUs, summing to 6.1 min.", "r²SCAN relaxation in a fixed cell (50 atoms, 36 k-points, cell with vacuum, 6 steps): 5 s on one H100 GPU.", "r²SCAN relaxation in a fixed cell, 2 runs (cell with vacuum): 17 s (20 atoms, 144 k-points, 5 steps) and 35 s (40 atoms, 48 k-points, 6 steps) on 16 vCPUs.", "r²SCAN single point, 5 runs: from 13 s (10 atoms, 2,268 k-points) to 37 s (50 atoms, 78 k-points, cell with vacuum) on 16 vCPUs (AMD EPYC), summing to 2.0 min.", "r²SCAN single point (10 atoms, 2,496 k-points): 70 s on 4 vCPUs (Intel Xeon 6975P-C).", "Together these used 2.5 vCPU-hours and 5 s of an H100.", "These runs were for 3 cuts of its faces together."]}}